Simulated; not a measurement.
{"formula": "Sr2Ni(BO3)2", "space_group": "C2/m", "property": "band gap", "method": {"name": "HSE06, without phonons or spin–orbit coupling", "program": "dft", "known_error": "In our tests on 44 magnetic insulators of 3d metals, HSE06 missed the measured gap, mostly an edge of absorption, by 0.7 eV on average, and was usually too wide."}, "notes": ["Whether the gap is direct is judged in the zone of the magnetic cell, which is twice as large as the crystal's primitive cell and folds its bands.", "Excitations within a partly filled d shell can absorb light far below this gap.", "The remaining notes are on the crystal's structure and ground state.", "r²SCAN+U can choose the wrong magnetic order, or give one to a crystal that really has none."], "values": {"band_gap_eV": 5.43, "gap_type": "indirect, but nearly direct", "least_direct_gap_eV": 5.45, "sizes_of_the_largest_moments_within_atomic_spheres_μB": {"Ni": 1.74}}, "structure": {"cell": {"a": 9.036, "b": 5.121, "c": 6.069, "beta": 118.04}, "sites": [["Sr", "4i", 0.2084, 0, 0.6859], ["Ni", "2a", 0, 0, 0], ["B", "4i", 0.4388, 0, 0.2348], ["O", "4i", 0.2706, 0, 0.1617], ["O", "8j", 0.0267, 0.2681, 0.271]], "relaxed_in": "r²SCAN+U (U = 2.4 eV on Ni)", "starting_structure": "a calculated one from the Open Quantum Materials Database"}, "ground_state": {"method": "r²SCAN+U", "program": "dft", "energy_above_hull_meV_per_atom": 1, "band_gap_eV": 4.11, "magnetic_order": "antiferromagnetic"}, "run_times": {"this_property": ["HSE06 single point with band energies (22 atoms, 24 k-points, bands at 6 k-points, spin-polarised): 54 s on 16 vCPUs (AMD EPYC)."]}}